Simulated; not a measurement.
{"fragment": "CHOH", "formula": "CH2O", "face": "tetragonal MoSi₂(112)", "about": "Part of a network of reactions for the thermal atomic layer deposition of MoSi2 on itself. The slab was cut from the crystal at rev-vdW-DF2's lattice (a = 3.215, c = 7.867 Å), and is 8.3 Å thick, with its lowest 57% of atoms held and Si outermost. In rev-vdW-DF2 it had the lowest surface energy of 19 endings of 9 low-index faces that aren't polar, each in its smallest cell, at chemical potentials midway between those of the film's equilibria with its two neighbouring solids. In rev-vdW-DF2's tests of this slab with Cl, CO and an adatom, a finer k-mesh than the energies' moved an energy of adsorption by up to 0.02 eV (1.8%), a wider cell (where the site was the same) by 0.03 eV (2.3%), and more held layers by 0.09 eV (7.4%), where the percentages are of those energies' mean size. Its outer atoms shift off their symmetric places, in patterns that lie within 0.02 eV a cell of one another. The film is taken to be this form of the crystal, though it may grow in another, or be amorphous.", "method": "Plane-wave PAW DFT. rev-vdW-DF2 made the structures and vibrations, from starts that learned potentials proposed, and r²SCAN+rVV10, optB88-vdW and RPBE are single points on those structures. optB88-vdW is close kin to rev-vdW-DF2, so their agreement shows little, and RPBE has no dispersion, so it binds large fragments too weakly. A star marks what is adsorbed. Each fragment is alone in its cell on a clean face, where a film that grows is crowded and rough. Energies are electronic, with no zero-point energy unless they say so. The slab is Mo24Si60, with its lowest 48 atoms held, in a cell of 1.24 nm² by 25 Å, with a dipole correction. Its k-mesh is 2×2 shifted for structures and 3×3 for energies, which are extrapolated from a Gaussian smearing of 0.2 eV. Each energy had a search for lower electronic states. rev-vdW-DF2's also tested for a magnet, and the other methods have spin only where it found one. Free molecules and solids were relaxed in rev-vdW-DF2 too, in cells and meshes of their own, and each method has one cutoff for them and the slab. Atoms count as bonded within 1.22 times the sum of their covalent radii plus 0.1 Å, and hollows of different stacking aren't told apart. Wavenumbers are with the slab held still, so by the reduced mass the stretch of a bond to one of its atoms is too low, by up to about half where that atom is much the lighter.", "search": "The learned potential PET-MAD relaxed 40 starts, which were made by docking it at random sites. It then tried 16 changes to the lowest. Another learned potential relaxed 96 more starts. DFT relaxed 4 of the proposed structures.", "known_errors": ["Against 9 binding energies of H, O and small molecules on Ru, Rh and Ir, derived from measurements, the mean absolute error was 0.33 eV (29% of the mean size) in rev-vdW-DF2, 0.49 (43%) in r²SCAN+rVV10, 0.33 (29%) in optB88-vdW and 0.29 (25%) in RPBE. In rev-vdW-DF2, all of them were too strong. RPBE's error is mostly that of NH₃ and two alkanes, which it binds too weakly or not at all. In rev-vdW-DF2, 7 differences between them of over 0.2 eV (0.61 on average) were 25% off, and 100% had the right sign. So rev-vdW-DF2 missed our pass mark (0.2 eV and 25%, with differences under 50% off and 85% right in sign). Trends between faces are barely tested. No measured case had a halogen, a precursor or a large ligand, or was on Mo or a compound.", "A random 75 early fragments were searched again, about three times as hard and from another seed. In rev-vdW-DF2 that found a state over 0.1 eV lower (3% of a mean formation energy) in 6 of them, by at most 0.8 eV. The larger ones among them had had about 50 to 65 starts on PET-MAD, where later ones have 112."], "formation_energy_eV": {"reaction": "CH4(g) + H2O(g) → CHOH* + 2 H2(g)", "rev-vdW-DF2": 1.35, "r²SCAN+rVV10": 1.46, "optB88-vdW": 1.34, "RPBE": 1.97, "range": "0.63 eV, 41% of their mean size (0.12 eV without RPBE)", "signs": "agree"}, "in_rev-vdW-DF2": {"bonded": "C to 2 Si", "bonds_to_the_slab_Å": {"C1–Si(s)": [1.94, 1.99]}, "own_bonds_Å": {"C1–H2": 1.1, "C1–O3": 1.39, "O3–H4": 0.98}, "bader_charge_e": -1.08, "bader_charges_e": {"C1": -0.6, "H2": 0.06, "O3": -1.06, "H4": 0.53}, "work_function_eV": {"clean": 4.58, "with_it": 4.66}, "largest_move_of_a_slab_atom_Å": 0.54, "wavenumbers_cm-1": "119 163 303 366 466 531 822 1026 1158 1332 2950 3437", "poses_and_their_eV_above_it_on_the_structures_mesh": [["C to 2 Si", 0.0], ["C to 2 Si", 0.18], ["C to 2 Si", 0.23], ["C to 1 Mo and 1 Si", 0.29]], "structure_Å": "C1 0.00 0.00 1.18; H2 -0.42 -0.76 1.86; O3 0.13 1.19 1.89; H4 0.49 1.88 1.29; Si(s) -1.21 -0.17 -0.39; Si(s) 1.39 -0.77 0.08"}, "doubts": ["Some of these results are doubtful; see the notes after them."], "notes_on_the_results": {"doubts": ["It moves distant atoms of the slab by up to 0.43 Å, so its energy may include a change of the face itself."]}, "run_times": ["a search for a fragment's poses with the learned potential PET-MAD (88 atoms): 164 s on 16 vCPUs (AMD EPYC).", "relaxations with a learned potential, and not DFT (88 atoms): 20 s on one shared H100.", "rev-vdW-DF2 relaxation of a slab, 5 runs (84 to 88 atoms): 23 to 132 s each on 16 vCPUs (AMD EPYC).", "rev-vdW-DF2 single point on a slab, with a search for lower electronic states, 3 runs (84 to 88 atoms): 16 to 239 s each on 16 vCPUs (AMD EPYC).", "r²SCAN+rVV10 single point on a slab, with a search for lower electronic states, 2 runs (84 to 88 atoms): 92 to 154 s each on 16 vCPUs (AMD EPYC).", "optB88-vdW single point on a slab, with a search for lower electronic states, 2 runs (84 to 88 atoms): 29 to 54 s each on 16 vCPUs (AMD EPYC).", "RPBE single point on a slab, with a search for lower electronic states, 2 runs (84 to 88 atoms): 35 to 41 s each on 16 vCPUs (AMD EPYC).", "rev-vdW-DF2 force constants of an adsorbate by finite differences in the DFT code (88 atoms): 379 s on 16 vCPUs (AMD EPYC)."]}